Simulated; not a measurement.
{"formula": "Zr2PtZn16", "space_group": "R3m", "property": "orbital make-up of the electronic states", "method": {"name": "r²SCAN, with Löwdin's projections of the states", "program": "our DFT code", "known_error": "In our tests on 61 crystals, our DFT code and VASP agreed within 0.05 eV on a centre and 1 point on a share nine times in ten, but another choice of orbitals often changes a share by 10 to 60% of itself, and typically moves a centre by 0.1 eV, or by 0.3 for an early metal's d and 0.7 for a metal's p."}, "notes": ["Our DFT code projects the states on free atoms' orbitals, made orthogonal by Löwdin's method, and our own script averages over energy, so counts and shares are approximate.", "A shell's centre is the mean energy of the middle 80% of its filled states, over all its element's atoms, and its marks are the means around their 10% and 90% points. Its count includes its share of the bonds, so a formally empty shell has one too.", "In our tests against measurement (in arXiv:1505.05245 and arXiv:2007.11150), r²SCAN put the d states of Zn and Cd 1.6 to 3.2 eV too high.", "Energies are from the Fermi level, and states are counted down to −12 eV, or −17 for Zr 4d and Zn 3d. A shell may have gaps between its marks, so its centre is a mean and needn't be a level. Weight in a distant band can pull a mark far out, and the centre too.", "Densities of states are of both spins, and are converged to about 5%, except beside narrow peaks and in dips. Those at the Fermi level are averaged over about 0.1 eV, so beside a steep edge they take in its tail.", "These states are calculated without spin–orbit coupling, which would split Pt 5d."], "caution": "Some of these results are doubtful; see the notes after them.", "structure": {"cell": {"a": 8.703, "c": 12.784}, "sites": [["Zr", "3a", 0, 0, 0.0022], ["Zr", "3a", 0, 0, 0.3333], ["Pt", "3a", 0, 0, 0.5646], ["Zn", "3a", 0, 0, 0.7701], ["Zn", "9b", 0.1627, 0.8373, 0.15], ["Zn", "9b", 0.1669, 0.8331, 0.4998], ["Zn", "9b", 0.1738, 0.8262, 0.8494], ["Zn", "18c", 0.0363, 0.3691, 0.3321]], "relaxed_in": "r²SCAN", "starting_structure": "a calculated one from the Alexandria database"}, "values": {"filled_shells": {"Zr 4d": {"electrons_per_atom": 3.8, "centre_eV": -1.89, "lower_mark_eV": -5.9, "upper_mark_eV": -0.3}, "Pt 5d": {"electrons_per_atom": 9.3, "centre_eV": -3.51, "lower_mark_eV": -5.9, "upper_mark_eV": -1.9}, "Zn 3d": {"electrons_per_atom": 10.0, "centre_eV": -7.86, "lower_mark_eV": -8.6, "upper_mark_eV": -7.2}}, "states_at_the_fermi_level_per_eV_per_atom": 0.29, "mean_states_per_eV_per_atom_in_ranges_from_the_fermi_level": {"−1.5 to 0 eV": 0.35, "−0.3 to 0 eV": 0.28, "0 to 0.3 eV": 0.25, "0 to 1.5 eV": 0.27}, "shares_at_the_fermi_level_percent": {"Zr 4d": 42, "Pt 5d": 4, "Zn 3d": 2, "the rest": 52}, "states_at_the_fermi_level_per_eV_per_atom_of_its_element": {"Zr 4d": 1.14, "Pt 5d": 0.23, "Zn 3d": 0.007}}, "ground_state": {"method": "r²SCAN", "program": "our DFT code", "energy_above_hull_meV_per_atom": 10, "magnetic_order": "none"}, "notes_on_the_results": {"notes": ["Within 1.5 eV of the Fermi level the density of states, per eV and atom and averaged over about 0.1 eV, is highest (0.43) at −0.75 eV. Within 1.5 eV of the Fermi level it is lowest (0.22) at +0.60 eV.", "The rest of the states lies in shells that aren't named, such as most elements' outer s, or in no orbital, as between the atoms. At the Fermi level it is so large that the named shells are a poor description. Most metals' empty p shells aren't projected on, so their neighbours' counts and shares take in part of that weight."]}, "run_times": {"this_property": ["Our DFT code, r²SCAN single point with density of states (19 atoms, 6×6×6 k-mesh, 10×10×10 k-mesh for the density of states): 39 s on 16 vCPUs (AMD EPYC)."]}}